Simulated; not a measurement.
{"formula": "Co(H2SeO3)2Cl2·2H2O", "space_group": "P2_1/c", "property": "orbital make-up of the electronic states", "method": {"name": "r²SCAN+U+rVV10 (U = 2.3 eV on Co), with Löwdin's projections of the states", "program": "our DFT code", "known_error": "In our tests on eleven compounds of Cr to Ni, VASP's U, which acts on other orbitals than our DFT code's, gave the d states 1 to 9 points more of the valence edge, in one made the lowest empty state another band's, and moved the d states' centre up by up to 0.4 eV and the anion's p down by up to 0.6 in the five where those were compared, while another choice of orbitals often changes a share by 10 to 60% of itself."}, "notes": ["Our DFT code projects the states on free atoms' orbitals, made orthogonal by Löwdin's method, and our own script averages over energy, so counts and shares are approximate.", "A shell's centre is the mean energy of the middle 80% of its filled states, over all its element's atoms, and its marks are the means around their 10% and 90% points. Its count includes its share of the bonds, so a formally empty shell has one too.", "What a shell has below the lowest energy that is counted, as in the 2s bands of N, O and F, is left out, so its count can be short.", "Energies are from the valence-band top, and states are counted down to −12 eV. A shell may have gaps between its marks, so its centre is a mean and needn't be a level. Weight in a distant band can pull a mark far out, and the centre too.", "The U lowers the filled states of the shell that it acts on and raises the empty ones, so these figures depend on its size.", "The shares of the highest filled and the lowest empty state are means over any states that are degenerate with them. Those within 0.3 eV can differ, since a flatter band nearby can outweigh that state.", "The rest of the states lies in shells that aren't named, such as most elements' outer s, or in no orbital, as between the atoms. Most metals' empty p shells aren't projected on, so their neighbours' counts and shares take in part of that weight.", "These states are calculated without spin–orbit coupling, which would split Se 4p.", "The remaining notes are on the crystal's structure and ground state.", "In our tests on oxides, the gap in r²SCAN with a U missed measured ones by 0.5 eV on average, and was about as often too wide as too narrow.", "r²SCAN+U+rVV10 can choose the wrong magnetic order, or give one to a crystal that really has none."], "caution": "The crystal's structure or ground state is in some doubt; see the notes after the results.", "values": {"filled_shells": {"Co 3d": {"electrons_per_atom": 7.2, "centre_eV": -2.19, "lower_mark_eV": -4.9, "upper_mark_eV": -0.1}, "H 1s": {"electrons_per_atom": 0.3, "centre_eV": -7.29, "lower_mark_eV": -8.1, "upper_mark_eV": -3.9}, "Se 4p": {"electrons_per_atom": 2.1, "centre_eV": -5.71, "lower_mark_eV": -7.9, "upper_mark_eV": -2.0}, "Cl 3p": {"electrons_per_atom": 5.6, "centre_eV": -1.38, "lower_mark_eV": -3.1, "upper_mark_eV": -0.4}, "O 2p": {"electrons_per_atom": 4.8, "centre_eV": -4.03, "lower_mark_eV": -7.8, "upper_mark_eV": -1.6}}, "shares_within_0.3_eV_of_the_valence_band_top_percent": {"Co 3d": 52, "Cl 3p": 35, "O 2p": 10, "Se 4p": 1, "the rest": 2}, "shares_within_0.3_eV_of_the_conduction_band_bottom_percent": {"Co 3d": 87, "Se 4p": 6, "O 2p": 4, "Cl 3p": 1, "the rest": 2}, "shares_of_the_highest_filled_state_percent": {"Co 3d": 59, "Cl 3p": 30, "O 2p": 8, "Se 4p": 1, "the rest": 2}, "shares_of_the_lowest_empty_state_percent": {"Co 3d": 76, "Se 4p": 13, "O 2p": 6, "Cl 3p": 1, "the rest": 4}}, "structure": {"cell": {"a": 5.088, "b": 14.396, "c": 6.338, "beta": 93.11}, "sites": [["Co", "2a", 0, 0, 0], ["H", "4e", 0.0888, 0.1915, 0.1973], ["H", "4e", 0.2406, 0.5631, 0.1602], ["H", "4e", 0.2797, 0.7375, 0.6815], ["H", "4e", 0.4272, 0.5856, 0.3593], ["Se", "4e", 0.3039, 0.1722, 0.7755], ["Cl", "4e", 0.2338, 0.5554, 0.8184], ["O", "4e", 0.0574, 0.2407, 0.3017], ["O", "4e", 0.2465, 0.1177, 0.0017], ["O", "4e", 0.2442, 0.5741, 0.3124], ["O", "4e", 0.4536, 0.749, 0.6242]], "relaxed_in": "r²SCAN+U+rVV10 (U = 2.3 eV on Co)", "starting_structure": "a calculated one from the Materials Project"}, "ground_state": {"method": "r²SCAN+U+rVV10", "program": "our DFT code", "energy_above_hull_meV_per_atom": 0, "magnetic_order": "antiferromagnetic"}, "notes_on_the_results": {"notes": ["The remaining notes are on the crystal's structure and ground state.", "The electrons with a U may settle in several states, and this is the lowest that a search found in this cell."]}, "run_times": {"this_property": ["Our DFT code, r²SCAN+U+rVV10 single point with density of states (84 atoms, 36 k-points, 196-point k-mesh for the density of states, spin-polarised): 13 min on 16 vCPUs (AMD EPYC)."]}}